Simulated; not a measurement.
{"formula": "La2Ag2O2TeSe", "space_group": "P4mm", "property": "phonon spectrum", "method": {"name": "harmonic phonons by finite displacements in r²SCAN", "program": "The DFT code for the forces and phonopy 4.13 for the interpolation, with our own scripts for the force constants and sums", "known_error": "In our tests of r²SCAN on insulators without moments, the highest optical frequency at Γ, without any longitudinal shift, was typically 1.3% from the measured one (91 crystals) and the entropy at 298 K 1.2% (62), with nine in ten within about 6 and 4%, but one soft polar mode was 30% too low."}, "notes": ["The force constants are from frozen waves at 8 distinct wavevectors, on a superlattice that is at least 11 Å across.", "The LO–TO splitting is from Born charges and ε∞ found by perturbation theory with r²SCAN.", "The optical frequencies at Γ are without the shift of the longitudinal modes.", "The sums over the modes are given whether or not the crystal survives to each temperature, and leave out anharmonicity and thermal expansion.", "An instability between the calculated wavevectors could be missed, as could a weak one to a uniform strain.", "The Debye temperature is that of a Debye spectrum with the same mean frequency, and can lie far from the usual one, which rests on the sound waves.", "The dispersion's lines are in the reciprocal axes of the conventional cell, and run from Γ up to the wave that doubles the primitive cell. A point with * is interpolated, which is least sure for the lowest branches, and can make a real mode imaginary. At ζ = 0 the longitudinal modes have their shift for that direction.", "The values leave out spin–orbit coupling.", "The remaining notes are on the crystal's structure and ground state.", "r²SCAN puts Cu's and Ag's filled d levels too high, so such a compound's gap is typically 0.6 to 1.1 eV too narrow, and can close.", "With spin–orbit coupling a gap in r²SCAN is usually too narrow, so it needn't be nearer the real one than the gap without."], "values": {"has_imaginary_modes": false, "highest_frequency_cm-1": 511, "optical_frequencies_at_gamma_cm-1": [44, 44, 69, 74, 74, 79, 88, 88, 115, 115, 125, 125, 128, 146, 183, 278, 278, 298, 399, 399, 421], "highest_longitudinal_frequency_at_gamma_cm-1": 510, "frequencies_at_zone_boundary_cm-1": {"Z": [30, 30, 33, 33, 53, 58, 69, 77, 77, 84, 84, 119, 119, 122, 122, 142, 161, 185, 278, 278, 297, 399, 399, 511], "M": [31, 46, 49, 49, 72, 85, 108, 108, 118, 119, 124, 124, 136, 139, 139, 154, 200, 200, 247, 276, 279, 279, 491, 503], "A": [31, 46, 50, 50, 72, 85, 107, 107, 117, 118, 126, 126, 137, 140, 140, 155, 199, 199, 247, 276, 280, 280, 490, 501], "X": [50, 52, 57, 62, 73, 73, 88, 90, 95, 98, 101, 106, 126, 127, 142, 146, 177, 180, 314, 317, 333, 351, 429, 441], "R": [52, 54, 57, 62, 72, 73, 82, 85, 94, 99, 100, 106, 126, 129, 144, 146, 177, 180, 311, 314, 333, 350, 431, 444]}, "dispersion_cm-1": {"(ζ, 0, 0)": {"ζ = 0": [0, 0, 0, 44, 44, 69, 74, 74, 79, 88, 109, 115, 117, 125, 126, 128, 146, 183, 277, 298, 376, 399, 402, 421], "ζ = 1/8*": [22, 23, 36, 51, 52, 67, 69, 74, 83, 89, 112, 114, 123, 123, 129, 133, 147, 177, 282, 297, 379, 394, 395, 428], "ζ = 1/4*": [39, 43, 49, 60, 66, 67, 73, 83, 85, 91, 112, 117, 118, 128, 134, 148, 153, 172, 295, 297, 356, 384, 408, 437], "ζ = 3/8*": [50, 51, 52, 66, 67, 71, 81, 85, 94, 97, 107, 111, 122, 128, 140, 147, 170, 176, 303, 315, 333, 367, 423, 441], "ζ = 1/2": [50, 52, 57, 62, 73, 73, 88, 90, 95, 98, 101, 106, 126, 127, 142, 146, 177, 180, 314, 317, 333, 351, 429, 441]}, "(ζ, ζ, 0)": {"ζ = 0": [0, 0, 0, 44, 44, 69, 74, 74, 79, 88, 109, 115, 117, 125, 126, 128, 146, 183, 277, 298, 376, 399, 402, 421], "ζ = 1/8*": [28, 30, 46, 51, 63, 64, 66, 78, 84, 97, 113, 118, 122, 127, 133, 134, 148, 174, 273, 297, 374, 384, 405, 436], "ζ = 1/4": [36, 51, 54, 64, 66, 71, 81, 83, 102, 112, 117, 126, 126, 129, 137, 148, 161, 180, 265, 292, 335, 344, 448, 465], "ζ = 3/8*": [36, 50, 50, 54, 72, 83, 93, 101, 114, 119, 121, 127, 133, 136, 139, 152, 188, 194, 258, 283, 296, 298, 480, 491], "ζ = 1/2": [31, 46, 49, 49, 72, 85, 108, 108, 118, 119, 124, 124, 136, 139, 139, 154, 200, 200, 247, 276, 279, 279, 491, 503]}, "(0, 0, ζ)": {"ζ = 0": [0, 0, 0, 44, 44, 69, 74, 74, 84, 88, 88, 115, 115, 125, 125, 137, 164, 184, 277, 277, 298, 399, 399, 510], "ζ = 1/8*": [9, 9, 15, 43, 43, 69, 74, 74, 82, 87, 87, 116, 116, 124, 124, 138, 163, 184, 278, 278, 298, 399, 399, 510], "ζ = 1/4*": [17, 17, 29, 41, 41, 69, 75, 75, 76, 86, 86, 117, 117, 124, 124, 139, 162, 184, 278, 278, 297, 399, 399, 511], "ζ = 3/8*": [25, 25, 37, 37, 43, 67, 69, 76, 76, 85, 85, 118, 118, 122, 122, 141, 162, 185, 278, 278, 297, 399, 399, 511], "ζ = 1/2": [30, 30, 33, 33, 53, 58, 69, 77, 77, 84, 84, 119, 119, 122, 122, 142, 161, 185, 278, 278, 297, 399, 399, 511]}}, "density_of_states": {"bin_width_cm-1": 40, "percent_of_modes": [3, 23, 22, 20, 7, 0, 2, 9, 4, 3, 2, 5, 1]}, "mean_frequency_cm-1": 166, "mean_frequency_by_element_cm-1": {"Ag": 74, "La": 127, "O": 350, "Te": 101, "Se": 122}, "debye_temperature_of_the_mean_frequency_K": 318, "widest_gap_cm-1": 47, "branch_groups": [{"branches": 18, "range_cm-1": [0, 200], "kinetic_energy_percent": {"Ag": 33, "La": 32, "Se": 17, "Te": 17}}, {"branches": 6, "range_cm-1": [247, 511], "kinetic_energy_percent": {"O": 97}}], "zero_point_energy_meV_per_atom": 30.9, "vibrational_free_energy_meV_per_atom": {"50 K": 30, "100 K": 24, "200 K": 1, "298 K": -33, "600 K": -180, "1000 K": -434}, "vibrational_entropy_J_per_K_mol_atoms": {"50 K": 6.2, "100 K": 15.4, "200 K": 28.8, "298 K": 37.7, "600 K": 54.4, "1000 K": 67.0}, "isochoric_heat_capacity_J_per_K_mol_atoms": {"50 K": 10.0, "100 K": 16.6, "200 K": 21.5, "298 K": 23.1, "600 K": 24.5, "1000 K": 24.8}, "isochoric_specific_heat_at_298_K_J_per_g_K": 0.253, "mean_on_site_force_constant_N_per_m": {"Ag": 42, "La": 161, "O": 123, "Te": 86, "Se": 76}, "rms_displacement_along_one_axis_at_298_K_Å": {"Ag": 0.141, "La": 0.08, "O": 0.089, "Te": 0.098, "Se": 0.101}, "rms_displacement_along_one_axis_at_0_K_Å": {"Ag": 0.05, "La": 0.034, "O": 0.058, "Te": 0.039, "Se": 0.045}, "rms_displacement_by_axis_at_298_K_Å": {"Ag": {"c": 0.142, "perpendicular to c": 0.14}, "La": {"c": 0.088, "perpendicular to c": 0.077}, "O": {"c": 0.099, "perpendicular to c": 0.083}, "Te": {"c": 0.097, "perpendicular to c": 0.099}, "Se": {"c": 0.097, "perpendicular to c": 0.102}}}, "structure": {"cell": {"a": 4.183, "c": 9.701}, "sites": [["Ag", "2c", 0.5, 0, 0], ["La", "1a", 0, 0, 0.3555], ["La", "1b", 0.5, 0.5, 0.5995], ["O", "2c", 0.5, 0, 0.4788], ["Te", "1a", 0, 0, 0.7943], ["Se", "1b", 0.5, 0.5, 0.1888]], "relaxed_in": "r²SCAN", "starting_structure": "a calculated one from the Open Quantum Materials Database"}, "ground_state": {"method": "r²SCAN", "program": "dft", "energy_above_hull_meV_per_atom": 3, "magnetic_order": "none"}, "notes_on_the_results": {"notes": ["The zone's boundary is listed only where a wave doubles the cell. The softest mode there has 61% of its kinetic energy on Ag, 19% on La and 18% on Te, and moves the atoms mostly perpendicular to c. Ag moves furthest."]}, "run_times": {"this_property": ["r²SCAN single point, 13 runs (8 atoms, 128 k-points): 18 to 30 s each on 4 vCPUs (AMD EPYC), summing to 5.7 min.", "r²SCAN single point, 44 runs: from 10 s (16 atoms, 64 k-points) to 44 s (32 atoms, 32 k-points) on 16 vCPUs, summing to 17 min.", "r²SCAN DFPT permittivity and Born charges with their ground state (8 atoms, 100 k-points, further k-points of its own for the field's response): 84 s on 4 vCPUs (AMD EPYC).", "phonopy, phonon spectrum and thermal properties from given force constants (8 atoms): 2 s on 4 vCPUs (Intel Xeon).", "phonopy, phonon density of states from given force constants (8 atoms): 2 s on 4 vCPUs (Intel Xeon).", "phonopy, phonon dispersion from given force constants (8 atoms): 1 s on 4 vCPUs (Intel Xeon).", "Together these used 5.0 vCPU-hours."]}}